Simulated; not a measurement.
{"fragment": "AlI3", "formula": "AlI3", "covered_by": "PF3*, 3 in the cell, or 3.0 a nm²", "face": "RhAl(110)", "about": "Part of a network of reactions for the thermal atomic layer deposition of RhAl on itself. The slab was cut from the crystal at rev-vdW-DF2's lattice (a = 2.990 Å), and is 6.4 Å thick, with its lowest 50% of atoms held and Al and Rh outermost. In rev-vdW-DF2 it had the lowest surface energy of 8 endings of 5 low-index faces that aren't polar, each in its smallest cell, at chemical potentials midway between those of the film's equilibria with its two neighbouring solids. In rev-vdW-DF2's tests of this slab with Cl, CO and an adatom, a finer k-mesh than the energies' moved an energy of adsorption by up to 0.04 eV (2.3%), a wider cell (where the site was the same) by 0.009 eV (0.5%), and more held layers by 0.06 eV (3.7%), where the percentages are of those energies' mean size.", "method": "Plane-wave PAW DFT in our DFT code. rev-vdW-DF2 made the structures and vibrations, from starts that learned potentials proposed, and r²SCAN+rVV10, optB88-vdW and RPBE are single points on those structures. optB88-vdW is close kin to rev-vdW-DF2, so their agreement shows little. RPBE has no dispersion, so it binds large fragments too weakly, to the slab and to each other. A star marks what is adsorbed. Energies are electronic, with no zero-point energy unless they say so. PET-MAD ran with D3 dispersion. The slab is Al32Rh32, with its lowest 32 atoms held, in a cell of 1.01 nm² by 25 Å, with a dipole correction. Its k-mesh is 2×2 shifted for structures and 3×3 for energies, which are extrapolated from a Gaussian smearing of 0.2 eV. Each energy had a search for lower electronic states. rev-vdW-DF2's also tested for a magnet, and the other methods have spin only where it found one. In a bond or a structure the slab's atoms are marked (s) and the layer's (l), and z is from the slab's highest atom under the layer alone. Atoms count as bonded within 1.22 times the sum of their covalent radii plus 0.1 Å, and hollows of different stacking aren't told apart. Wavenumbers are with the slab held still, so by the reduced mass the stretch of a bond to one of its atoms is too low, by up to about half where that atom is much the lighter. The layer is held still too, so the stretch of a heavy atom's bond to one of its light atoms can be several times too low. The layer's copies are spectators, and whatever the equation names is added to them. Every structure has that same count, which stay whole on the slab but are arranged anew, and its energy is taken against the layer alone, as its own search arranged it, which needn't be the lowest way. What is added can squeeze the spectators into the rest of a small cell, which can cost more than on a wide face at this coverage. Only a metal atom that is added, bare or in a complex, may bond to spectators, and not if one of its ligands is their like. Any other bond to one counts as another species, and so as another step. Whether such a layer would form, or last at a process's temperature, isn't tested here.", "the_layer_alone_in_rev-vdW-DF2": {"copies_by_their_bonds": {"P to 1 Rh": 3}}, "known_errors": ["Against 9 binding energies of H, O and small molecules on Ru, Rh and Ir, derived from measurements, the mean absolute error was 0.33 eV (29% of the mean size) in rev-vdW-DF2, 0.49 (43%) in r²SCAN+rVV10, 0.33 (29%) in optB88-vdW and 0.29 (25%) in RPBE. In rev-vdW-DF2, all of them were too strong. RPBE's error is mostly that of NH₃ and two alkanes, which it binds too weakly or not at all. In rev-vdW-DF2, 7 differences between them of over 0.2 eV (0.61 on average) were 25% off, and 100% had the right sign. So rev-vdW-DF2 missed our pass mark (0.2 eV and 25%, with differences under 50% off and 85% right in sign). Trends between faces are barely tested. No measured case had a halogen, a precursor or a large ligand, or was on Mo or a compound.", "In all 26 whole reactions that were checked against tabulated enthalpies (of metal halides, carbonyls and RuO₄), all four methods put the way from the gaseous precursor to the film too far uphill, by a mean 1.6 to 1.9 eV a molecule (47% to 57% of the mean size). Their spread doesn't show this error, and how it's shared among the steps is unknown.", "That check is of clean faces. Among spectators only two values were checked, water's binding among O on Ru and CO's barrier to burning among O on Rh (with 0.44 of a layer, against the measured 0.5), and the mean absolute error was 0.18 eV (20% of the mean size) in rev-vdW-DF2, 0.33 (37%) in r²SCAN+rVV10, 0.18 (21%) in optB88-vdW and 0.27 (30%) in RPBE. These are too few for a pass.", "A lower arrangement may exist. A fragment that is no step's reactant has seldom had such a start.", "Of 161 random states and tops on covered faces, a search twice as long from another seed found one lower by over 0.1 eV for 29 (18%), by 1.12 eV at most, and only a higher one for 25. It found one for 1 of the 2 that had none.", "In 14 random cases with no spin in the narrower cells, VASP's r²SCAN+rVV10 gave the saddles' heights over their two ends within 0.008 eV of this program's on average (1.0% of their mean size), and 0.04 eV at worst."], "search": "The learned potential PET-MAD relaxed 56 starts, and then 32 changes to the lowest. The starts brought the free molecule down onto the layer or into a hole in it, or took its poses from the clean face, so a lower form may lie behind a barrier. One more had DFT's state on the clean face, held while the spectators settled. Some were set aside, as it broke up (13 starts); a spectator broke up (12 starts). Another learned potential relaxed the lowest again. DFT relaxed 3 of the proposed structures.", "reaction": "AlI3(g) → AlI3*", "its_energy_eV": {"covered": {"rev-vdW-DF2": -2.68, "r²SCAN+rVV10": -3.14, "optB88-vdW": -2.58, "RPBE": -0.53, "range": "2.61 eV, 117% of their mean size (0.56 eV without RPBE)", "signs": "agree"}, "clean": {"rev-vdW-DF2": -3.07, "r²SCAN+rVV10": -3.33, "optB88-vdW": -2.98, "RPBE": -1.58}}, "rise_from_the_clean_face_eV": {"rev-vdW-DF2": 0.39, "r²SCAN+rVV10": 0.19, "optB88-vdW": 0.4, "RPBE": 1.05, "range": "0.86 eV, 169% of their mean size (0.21 eV without RPBE)", "signs": "agree"}, "entrance": "PET-MAD pressed the molecule through the layer onto the slab and lifted it off in several ways, and DFT relaxed only the highest point of the lowest one or two, with the height of its centre held and springs that keep its bonds from stretching far, which can raise it. A point whose layer then moved by over 0.8 Å is passed over, so the easiest way in may be lower. It lay 3.7 Å from the slab, and at -0.07 eV against the free molecule in rev-vdW-DF2. So no clear barrier over the gas was seen, but the potential may hide one further in. The layer moved by up to 0.3 Å in that relaxation, so a point further in may lie higher.", "in_rev-vdW-DF2": {"bonded": "Al to 2 Al and 2 Rh; I to 2 Al and 1 Rh; I to 1 Al and 2 Rh", "bonded_on_the_clean_face": "Al to 2 Al and 1 Rh; I to 1 Rh (×3)", "bonds_to_the_slab_Å": {"Al1–Rh(s)": [2.41, 2.56], "Al1–Al(s)": [2.85, 3.04], "I2–Rh(s)": [2.82], "I2–Al(s)": [2.96, 3.08], "I4–Rh(s)": [2.79, 2.88], "I4–Al(s)": [2.84]}, "own_bonds_Å": {"Al1–I3": 2.5}, "bader_charge_e": 0.28, "bader_charges_e": {"Al1": 1.61, "I2": -0.4, "I3": -0.65, "I4": -0.29}, "work_function_eV": {"the_layer_alone": 5.28, "with_it": 5.15}, "wavenumbers_cm-1": "38 40 61 72 79 82 96 100 114 142 169 418", "to_the_nearest_spectators_Å": ["I4–F(l) 3.25", "I2–P(l) 3.59", "I2–P(l) 3.62"], "structure_Å": "Al1 0.00 0.00 1.86; I2 -3.35 0.29 2.36; I3 0.35 -0.08 4.33; I4 -1.35 -3.04 2.19; Al(s) -1.74 1.06 -0.14; Al(s) 1.75 -1.42 -0.18; Rh(s) -0.81 -1.40 -0.13; Rh(s) 0.85 1.00 -0.17; Al(s) -3.46 -1.38 -0.08; Rh(s) -4.35 1.07 -0.16; Al(s) 0.07 -3.85 -0.13; Rh(s) -2.58 -3.77 -0.20; F(l) -3.44 -5.36 3.08; P(l) -2.36 3.73 2.14; P(l) -6.35 -1.73 2.11"}, "doubts": ["Some of these results are doubtful; see the notes after them."], "notes_on_the_results": {"doubts": ["AlI3* is 0.14 eV higher in rev-vdW-DF2 in the lowest pose found with no bond past the usual limit.", "In rev-vdW-DF2 1 of 3 starts of AlI3* didn't stay as they were. The lowest of those became AlI2* + I*, 0.34 eV below the given state, which may be short-lived.", "On PET-MAD 13 of 56 starts of AlI3* broke up, so it may split where it reaches the slab, as most of those starts put it in a ready hole in the layer. Its state is only the lowest that stayed whole.", "In rev-vdW-DF2 3 of 4 starts of AlI3* on the clean face didn't stay as they were. The lowest of those became AlI2* + I*, 0.26 eV below the given state, which may be short-lived.", "On PET-MAD 93 of 112 starts of AlI3* on the clean face broke up, so it may split as it lands. Its state is only the lowest that stayed whole."]}, "run_times": ["a search for a fragment's layers with the learned potential PET-MAD (96 atoms): 1,509 s on 16 vCPUs (AMD EPYC).", "anneals by molecular dynamics, and relaxations with a learned potential, and not DFT (76 atoms): 101 s on one shared H100.", "relaxations with a learned potential, and not DFT, 2 runs (76 to 80 atoms): 1 to 2 s each on one shared H100.", "rev-vdW-DF2 relaxation of a slab in our DFT code, 8 runs (76 to 80 atoms): 52 to 329 s each on 16 vCPUs (AMD EPYC, Intel Xeon).", "rev-vdW-DF2 single point on a slab in our DFT code, with a search for lower electronic states, 7 runs (76 to 80 atoms): 16 to 698 s each on 16 vCPUs (AMD EPYC, Intel Xeon).", "a search for a fragment's poses with the learned potential PET-MAD (68 atoms): 393 s on 16 vCPUs (AMD EPYC).", "a search for a fragment's poses among spectators with the learned potential PET-MAD (80 atoms): 625 s on 16 vCPUs (AMD EPYC).", "a search for spectators' places around a held fragment with the learned potential PET-MAD (80 atoms): 111 s on 16 vCPUs (AMD EPYC).", "r²SCAN+rVV10 single point on a slab in our DFT code, with a search for lower electronic states, 4 runs (76 to 80 atoms): 97 to 276 s each on 16 vCPUs (AMD EPYC, Intel Xeon).", "optB88-vdW single point on a slab in our DFT code, with a search for lower electronic states, 4 runs (76 to 80 atoms): 33 to 44 s each on 16 vCPUs (AMD EPYC).", "RPBE single point on a slab in our DFT code, with a search for lower electronic states, 4 runs (76 to 80 atoms): 22 to 47 s each on 16 vCPUs (AMD EPYC, Intel Xeon).", "rev-vdW-DF2 force constants of an adsorbate by finite differences in our DFT code (80 atoms): 211 s on 16 vCPUs (AMD EPYC).", "rev-vdW-DF2 relaxation with a molecule's height held in our DFT code, with the learned potential PET-MAD choosing the steps, 2 runs (80 atoms): 222 to 257 s each on 16 vCPUs (AMD EPYC, Intel Xeon)."]}